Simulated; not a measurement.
{"formula": "CaLaCuS3", "space_group": "Pnma", "property": "relaxed structure and formation energy", "method": {"name": "r²SCAN", "program": "dft", "known_error": "On compounds other than oxides and halides in our tests, it missed measured formation enthalpies by 0.06 eV per atom and volumes by 1.6% on average. Its competing phases and elements may have used any of our builds. Put on one zero, their energies agreed within 0.13 meV per atom in nine of ten, but about one magnetic run in fifty ended in another state."}, "notes": ["A learned potential took the relaxation's first steps, and DFT finished it. No distortion of lower symmetry was looked for, except any that an order of spins or orbitals brings, so the crystal may be unstable against one.", "The hull is built from a list of measured and predicted phases of these elements, in the same method. Most of those were relaxed by a learned potential and then loosely by DFT, which in a few left the potential's cell as it was.", "In our tests the cohesive energies of 22 transition metals missed by 0.4 eV per atom on average, and a compound carries its elements' errors in proportion.", "A label such as S1 counts that element's sites, in the structure's order.", "Our list of phases has no other structure of this formula, so none was compared.", "r²SCAN puts Cu's and Ag's filled d levels too high, so such a compound's gap is typically 0.6 to 1.1 eV too narrow, and can close."], "values": {"formation_energy_eV_per_atom": -1.932, "energy_above_hull_meV_per_atom": 25, "cohesive_energy_eV_per_atom": 5.06, "band_gap_eV": 1.33, "gap_is_direct": true, "least_direct_gap_eV": 1.33, "density_g_per_cm3": 4.41, "volume_Å3_per_atom": 21.28, "magnetic_order": "none", "dimensions_of_bonding": 3, "is_polar": false, "nearest_neighbours_Å": {"Cu–S": 2.31, "La–S": 2.87, "Ca–S": 2.9}, "neighbours": {"Ca": "7 S at 2.90 to 3.13 Å", "La": "7 S at 2.87 to 3.01 Å and 2 Cu at 3.48 Å", "Cu": "4 S (1 at 2.31, 1 at 2.32 and 2 at 2.33 Å), 3 Ca (1 at 3.28 and 2 at 3.35 Å) and 2 La at 3.48 Å [CuS₄ tetrahedron, angles 105 to 118°]", "S1": "1 Cu at 2.32 Å, 3 La (2 at 2.87 and 1 at 3.01 Å) and 2 Ca at 3.13 Å", "S2": "2 Cu at 2.33 Å (118° apart), 2 Ca at 2.90 Å and 2 La at 2.97 and 2.98 Å", "S3": "1 Cu at 2.31 Å, 3 Ca (2 at 2.92 and 1 at 2.93 Å) and 2 La at 2.95 Å"}, "lowest_mixture_of_other_formulas": [{"formula": "LaCuS2", "space_group": "Pnma", "share_of_atoms": 0.667, "formation_energy_eV_per_atom": -1.706, "structure_is_from": "our own calculations"}, {"formula": "CaS", "space_group": "Fm-3m", "share_of_atoms": 0.333, "formation_energy_eV_per_atom": -2.461, "structure_is_from": "the Materials Project"}], "energy_above_that_mixture_meV_per_atom": 25}, "structure": {"cell": {"a": 11.117, "b": 4.007, "c": 11.462}, "sites": [["Ca", "4c", 0.1759, 0.25, 0.0106], ["La", "4c", 0.0128, 0.25, 0.6831], ["Cu", "4c", 0.2543, 0.25, 0.287], ["S", "4c", 0.1202, 0.25, 0.4421], ["S", "4c", 0.2807, 0.25, 0.6883], ["S", "4c", 0.4446, 0.25, 0.3673]], "relaxed_in": "r²SCAN", "before_relaxation": {"source": "a calculated one from the Open Quantum Materials Database", "space_group": "Pnma", "cell": {"a": 11.079, "b": 4.017, "c": 11.436}, "sites": [["Ca", "4c", 0.1773, 0.25, 0.0099], ["La", "4c", 0.0118, 0.25, 0.684], ["Cu", "4c", 0.2551, 0.25, 0.2876], ["S", "4c", 0.1194, 0.25, 0.4431], ["S", "4c", 0.2794, 0.25, 0.6874], ["S", "4c", 0.4471, 0.25, 0.3682]]}}, "notes_on_the_results": {"notes": ["Through its 7 S, Ca shares faces with 2 Ca, edges with 2 Ca, 6 La and 3 Cu, and corners with 4 La and 3 Cu. Through its 7 S, La shares edges with 6 Ca, 4 La and 4 Cu, and corners with 4 Ca, 2 La and 1 Cu. Through its 4 S, Cu shares edges with 3 Ca and 4 La, and corners with 3 Ca, 1 La and 2 Cu (Cu–S–Cu 118°).", "The formation energy is relative to fcc Ca, double hcp La, fcc Cu and orthorhombic S₈.", "No moments survive from a start with parallel spins.", "The band gap is direct, at Γ."]}, "run_times": {"relaxation_and_ground_state": ["The learned potential PET-MAD, first guess at the structure, which DFT may not use (24 atoms): 17 s on 4 vCPUs (AMD EPYC).", "r²SCAN single point (24 atoms, 20 k-points, spin-polarised): 31 s on 4 vCPUs (AMD EPYC).", "r²SCAN single point (24 atoms, 84 k-points): 15 s on 16 vCPUs (AMD EPYC).", "r²SCAN relaxation (24 atoms, 20 k-points, 5 steps): 9 s on 16 vCPUs (AMD EPYC).", "r²SCAN single point with band energies (24 atoms, 20 k-points, bands at 58 k-points): 24 s on 16 vCPUs (AMD EPYC).", "r²SCAN single point with band energies, 2 runs (24 atoms, 20 k-points): 20 s (bands at 4 k-points) and 24 s (bands at 7 k-points) on 4 vCPUs (AMD EPYC).", "Together these used 19 vCPU-minutes."]}}